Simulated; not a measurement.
{"formula": "MgCd7Te8", "space_group": "F-43m", "property": "barrier to an ion's migration", "of": {"ion": "Mg", "charge": 2, "mechanism": "vacancy", "path": "the easiest"}, "method": {"name": "r²SCAN+rVV10 in a supercell, on paths from nudged elastic bands in the learned potential PET-MAD", "program": "The DFT code, with UPET 0.3.1 and ASE 3.30 for the paths", "known_error": "For doubly charged ions in crystals without moments we have compared only four barriers with measurements, which plain r²SCAN missed by 0.1 to 0.3 eV, three of them too low."}, "notes": ["The barrier is the least energy, above the lowest form of one isolated vacancy, at which the hops that were found join into an endless path. The energy to make the vacancy, its binding to other defects, and zero-point motion are left out.", "The supercell has 64 atoms and repeats every 13.0 Å, with the crystal's lattice held. The vacancy is made by removing Mg²⁺, against a uniform background charge, so no polaron goes with it.", "The potential's own values and the size corrections come from structures that the learned potential PET-MAD relaxed and DFT didn't. The potential was trained on r²SCAN, and has no notion of charge.", "Each energy has its own size correction, for the strain between the defect and its periodic copies, which the potential finds in a cell of 256 atoms. By a sum over point charges, the charge's interaction with its copies makes the barrier too high by about 1.1 eV divided by the static permittivity, which wasn't calculated.", "The search follows a limited number of forms and hops, and can miss a lower path.", "Fixed settings of the search for hops, unless a run says otherwise: BFGS relaxes the defect's forms to 0.015 eV/Å or for 150 steps, whichever comes first. A band starts with 5 to 9 images between its ends, and has springs of 1 eV/Å² and the improved tangent. FIRE moves it to 0.3 eV/Å or for 25 steps, and then, with its top image climbing and looser limits for the others, to 0.04 eV/Å or for 80 steps. A band that passes a resting place is split there. A top image that hasn't settled is then moved on its own, by BFGS. A hop is given up if its ends relax to other places, if over 0.12 eV/Å is left on its top image, or if an atom jumps over 2.2 Å between images. In a larger cell BFGS relaxes each form and saddle to 0.01 eV/Å or for 110 steps, with a saddle kept from moving along its band. Any band still running 120 minutes into the search is stopped, and so is any relaxation at 180 minutes.", "Fixed settings of DFT's correction of a hop: it takes up to 10 quasi-Newton steps, which start from the potential's force constants and move no atom over 0.2 Å. They end once the next is predicted to change the energy by under 0.02 eV, or 0.06 after the last that is allowed, and that change is added. A saddle whose first forces reach 0.15 eV/Å (rms) is also tested by a step off it, if any step is left.", "The values leave out spin–orbit coupling.", "The remaining notes are on the crystal's structure and ground state.", "The gap in r²SCAN+rVV10 is typically 20 to 30% too narrow, by our tests.", "With spin–orbit coupling a gap in r²SCAN+rVV10 is usually too narrow, so it needn't be nearer the real one than the gap without."], "caution": "Some of these results are doubtful; see the notes after them.", "values": {"barrier_by_its_own_sites_alone_eV": 1.99, "path_crosses_the_crystal": "in all three directions", "hops_calculated_in_DFT": [{"between": "two Mg sites", "length_Å": 9.2, "direction": "along ⟨110⟩", "saddle_above_the_lowest_form_eV": 1.99}], "neighbours_of_the_moving_ion": {"at_the_limiting_saddle": "3 Te at 2.70 to 2.75 Å and 3 Cd at 3.14 to 3.24 Å", "nearest_other_atom_there": "Te at 4.03 Å", "nearest_Te_there_had_they_not_moved": "2.63 to 2.78 Å", "nearest_Te_when_it_is_on_its_lattice_site": "4 at 2.79 Å"}, "size_correction_in_the_barrier_eV": -0.05, "by_the_learned_potential_alone": {"barrier_by_its_own_sites_alone_eV": 2.1, "energies_along_the_limiting_hop_without_size_correction_eV": [0.0, 0.68, 1.33, 1.74, 2.15, 1.75, 2.14, 1.75, 1.36, 0.76, 0.0], "limiting_hop_bows_by_Å": 3.1}}, "structure": {"cell": {"a": 13.013}, "sites": [["Mg", "4a", 0, 0, 0], ["Cd", "4b", 0.5, 0.5, 0.5], ["Cd", "24g", 0.0007, 0.25, 0.25], ["Te", "16e", 0.1236, 0.1236, 0.1236], ["Te", "16e", 0.625, 0.625, 0.625]], "relaxed_in": "r²SCAN+rVV10", "starting_structure": "an ordered model of a disordered alloy, made by putting other elements into a structure from the Materials Project or the Crystallography Open Database and relaxing it with the learned potential PET-OMat"}, "ground_state": {"method": "r²SCAN+rVV10", "program": "dft", "energy_above_hull_meV_per_atom": 1, "magnetic_order": "none"}, "notes_on_the_results": {"notes": ["Only hops between Mg's own sites were tried, and the limiting one is 9.20 Å long, while Cd has like sites 4.60 Å from them. A path by way of those is probably lower, so this needn't be Mg's real barrier. In three zinc-blende alloys, an ion's barrier by such long hops was 1.7 to 2.3 times that by short ones, at a composition where it had most of the sites.", "For the vacancy, DFT's energy is that of a structure which the potential relaxed and DFT didn't, since DFT's forces on it were already small. As the potential relaxes it, the path of the 1.99 eV hop bows 3.1 Å, so there may be other ways between its ends, which weren't followed.", "In the potential, and before any correction for the cell's size, the limiting hop has a resting place on the way, 0.39 eV below the saddle.", "On the potential's vacancy and saddle, r²SCAN+rVV10 found forces of 0.05 eV/Å (rms). Relaxing the saddle in r²SCAN+rVV10 moved atoms by up to 0.06 Å. That took 1 step for the saddle.", "In the supercell the potential has 2.15 eV for the saddle that limits its own easiest path, and on the same structures, with no atom moved, a second potential, PET-OMat, has 1.80 eV.", "The remaining notes are on the crystal's structure and ground state.", "The ground state's band edges weren't searched for again with spin–orbit coupling, so its gap with that may be too wide."]}, "run_times": {"this_property": ["The learned potential PET-MAD, relaxations and nudged elastic bands for a vacancy's hops (63 atoms, at least 1 path, minima and saddles relaxed again with 255 atoms): 4.7 min on 16 vCPUs (AMD EPYC).", "The learned potential PET-MAD, finite-difference Hessian to precondition DFT's steps, 2 runs (63 atoms): 37 to 38 s each on 4 vCPUs (Intel Xeon).", "r²SCAN+rVV10 single point, 3 runs (63 atoms, 1 k-point, charged cell): 20 to 23 s each on 16 vCPUs (AMD EPYC), summing to 64 s.", "Together these used 97 vCPU-minutes."]}}